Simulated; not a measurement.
{"property": "how strain changes a hop's barrier", "host": "quartz-type GeO2", "formula": "GeO2", "defect": "an interstitial As", "symbol": "As_i", "method": "Plane-wave PAW DFT, in a supercell of 126 sites with one k-point away from Γ, Gaussian smearing of 0.01 eV and no symmetry, at 0 K and without vibrations, dispersion or spin–orbit coupling. The starts are the lowest form and the highest saddle of the lowest path for long-range travel that a search with elastic bands had found in r²SCAN, without strain and with an older build. r²SCAN relaxed the atoms to 0.005 eV/Å without strain, and to 0.01 at each strain of the series. The saddle, to twice those forces, came from a minimum-mode search that tested its curvature and order once but not its ends, and was mostly followed by relaxations across that mode and our own Newton steps along it. HSE06 and PBEsol each moved the atoms again, without strain. Each method has its own lattice and elastic constants, and its cutoff's middle is 570 eV in r²SCAN, 510 eV in HSE06 and 510 eV in PBEsol. Each relaxed cell was searched for lower electronic states. A strained one starts from the unstrained structure and magnetic order, so another form may come lower under strain. Dipoles come from the stress less the perfect supercell's, averaged over the defect's own symmetry. Charged formation energies have Kumagai and Oba's correction, with r²SCAN's static permittivity and its slope in the strain. Their dipoles take the band edge's own slope, in place of the program's estimated offset. A barrier is a plain difference of energies.", "known_error": "This kind missed its check against measurements. The main methods missed five measured migration volumes, all small, by 93% of their mean size on average. Only one was in a host with a gap, germanium, where r²SCAN has the right sign but over twice the size. No saddle's anisotropy was checked. A migration volume can depend on the supercell's size, mostly in oxides and Ge. In r²SCAN a larger supercell changed 13 of 77 migration volumes by over 10% and 0.5 Å³, with a median of 19% among those. Ten of them were among the 32 in oxides, and two among the five in Ge.", "definitions": "Strain and stress are positive in tension. The conventional cell's a lies along x and its b in the plane of x and y, and tensors are listed as xx, yy, zz, yz, xz and xy. The elastic dipole is minus the formation energy's slope in the strain, with the atoms' chemical potentials fixed. The relaxation volume is that energy's slope in the pressure, where 1 Å³ is 6.24 meV/GPa. It's the crystal's change of volume at a fixed number of sites. An atom's listed neighbours are only its nearest, and may leave out bonds that are over about a tenth longer. A charged defect's values depend on where its electrons go, and have the Fermi level tied to the valence band's top unless they name the conduction band. Where a strain splits either edge, dipoles and slopes take its mean. The barrier is the saddle's energy over the lowest form's, which needn't lie beside it, and leaves out the defect's formation. The migration dipole is the saddle's less the mean over the lowest form's orientations, and a positive migration volume means that pressure raises the barrier. Under biaxial strain the crystal is a film on the named plane with a free face, and under uniaxial stress a bar along the named direction with free sides, both by linear elasticity. Slopes are for the printed orientation under each equivalent plane or direction. The series takes at each sign the one that lowers the energy most, as if the defect could turn, and does so for the form and the saddle separately, so it gives the easiest copy of this hop, which needn't be enough for long-range travel. The barrier's slopes hold only while a strain splits the lowest form's orientations by less than kT.", "notes": ["Another saddle on the path lay within 0.15 eV of this one, and could become the highest under strain.", "Another path's top lay within 0.15 eV of this saddle, and could come lower under strain.", "This charge needn't be the stable one at a given Fermi level.", "Without strain, one such path runs only along one line, or any equivalent one, and the search found none as low that spreads further."], "host_crystal": {"space_group": "P3_121", "a_b_c_Å": {"r²SCAN": [4.987, 4.987, 5.675], "HSE06": [5.066, 5.066, 5.698], "PBEsol": [4.989, 4.989, 5.691]}, "volume_per_atom_Å3": {"r²SCAN": 13.58, "HSE06": 14.07, "PBEsol": 13.63}, "bulk_modulus_GPa": {"r²SCAN": 40, "HSE06": 37, "PBEsol": 36}, "elastic_constants_in_r²SCAN_GPa": {"C11": 62, "C12": 24, "C13": 25, "C33": 111, "C44": 34, "C66": 19}, "band_gap_eV": {"r²SCAN": 4.22, "HSE06": 5.51, "PBEsol": 3.38}, "gap_under_pressure_meV_per_GPa": {"r²SCAN": 41.7, "HSE06": 56.0, "PBEsol": 31.1}}, "lowest_form": {"charge": 3, "net_spin_μB": 0, "structure_in_r²SCAN": {"point_group_within_0.1_Å": "1", "in_words": "One As lies between the sites, with 2 O at 1.73 to 1.76 Å. One Ge lies between the sites, with 4 O at 1.71 to 1.88 Å. One Ge lies between the sites, with 4 O at 1.72 to 1.90 Å. A site of Ge, which in the perfect crystal has 4 neighbours at a mean 1.75 Å, is empty, with 4 O at 1.73 to 1.99 Å from its middle. A site of Ge, which in the perfect crystal has 4 neighbours at a mean 1.75 Å, is empty, with 2 O at 1.60 to 1.65 Å and 2 O at 1.88 to 1.96 Å from its middle. The host's other largest moves are O by 0.48 Å, O by 0.42 Å, O by 0.38 Å and O by 0.35 Å.", "nearest_atoms_Å": ["Ge -0.71 0.50 2.19", "Ge 2.03 -0.75 -1.72", "As -0.94 0.49 -0.86", "O -2.30 -0.31 -0.15", "O 0.04 0.57 0.60", "O -1.88 1.75 2.08", "O 2.92 -0.83 -0.27", "O -1.42 -0.98 2.69", "O 1.30 0.71 -2.28", "O 0.67 -1.81 -1.55", "O 3.35 -1.02 -3.03", "O 0.77 0.70 3.36"]}, "Bader_charges_and_volumes_in_r²SCAN": "As +1.86 e and 14.2 Å³; Ge +2.54 e and 7.8 Å³; Ge +2.51 e and 8.0 Å³; the perfect host's Ge +2.56 e and 7.6 Å³; the perfect host's O -1.28 e and 16.6 Å³", "elastic_dipole_eV": {"r²SCAN": [2.1, 0.6, 6.7, 2.0, -3.8, -1.9], "HSE06": [0.2, -0.9, 4.5, 1.9, -3.6, -1.8], "PBEsol": [1.9, 0.5, 6.1, 1.5, -3.1, -1.3]}, "relaxation_volume_Å3": {"r²SCAN": 9.0, "HSE06": 2.5, "PBEsol": 9.0}, "relaxation_volume_with_the_Fermi_level_at_the_conduction_band_Å3": {"r²SCAN": 29.0, "HSE06": 29.4, "PBEsol": 23.9}}, "saddle": {"charge": 3, "net_spin_μB": 0, "structure_in_r²SCAN": {"point_group_within_0.1_Å": "1", "in_words": "One As lies between the sites, with 1 O at 1.71 Å and 1 O at 1.88 Å. One Ge lies between the sites, with 4 O at 1.71 to 1.85 Å. A site of Ge, which in the perfect crystal has 4 neighbours at a mean 1.75 Å, is empty, with 4 O at 1.68 to 1.83 Å from its middle. The host's other largest moves are Ge by 0.75 Å, O by 0.50 Å, O by 0.42 Å and O by 0.34 Å.", "nearest_atoms_Å": ["As 1.04 -0.49 1.00", "Ge -0.93 -0.07 -1.00", "O -0.75 -0.89 0.58", "O 0.62 1.07 1.57", "O -1.39 1.56 -0.83", "O 0.79 -0.12 -1.42", "O -1.79 -1.15 -2.22", "Ge -1.16 -2.33 2.41"]}, "Bader_charges_and_volumes_in_r²SCAN": "As +1.84 e and 13.8 Å³; Ge +2.49 e and 8.2 Å³", "elastic_dipole_eV": {"r²SCAN": [1.7, -2.6, 6.1, 3.2, 0.2, -3.1], "HSE06": [-0.2, -2.0, 3.5, 0.8, 0.3, -1.8], "PBEsol": [1.4, -2.4, 5.2, 3.0, 0.4, -2.4]}, "relaxation_volume_Å3": {"r²SCAN": 2.5, "HSE06": -0.9, "PBEsol": 2.0}, "relaxation_volume_with_the_Fermi_level_at_the_conduction_band_Å3": {"r²SCAN": 22.6, "HSE06": 26.0, "PBEsol": 16.9}}, "hop": {"largest_moves_between_its_ends": "Ge by (0.0, 0.9, -0.9) Å", "barrier_eV": {"r²SCAN": 0.91, "HSE06": 0.98, "PBEsol": 0.79}, "migration_dipole_eV": {"r²SCAN": [0.3, -4.0, -0.6, 3.2, 0.2, -3.1], "HSE06": [0.2, -1.7, -1.1, 0.8, 0.3, -1.8], "PBEsol": [0.2, -3.6, -1.0, 3.0, 0.4, -2.4]}, "migration_volume_Å3": {"r²SCAN": -6.5, "HSE06": -3.5, "PBEsol": -7.0}, "slopes_of_the_barrier": {"meV_per_%_of_biaxial_strain": {"(0 0 1)": {"r²SCAN": 33, "HSE06": 11, "PBEsol": 30}}, "meV_per_%_of_strain_under_uniaxial_stress": {"[1 0 0]": {"r²SCAN": -17, "HSE06": -8, "PBEsol": -16}, "[1 1 0]": {"r²SCAN": 61, "HSE06": 30, "PBEsol": 51}, "[0 1 0]": {"r²SCAN": -10, "HSE06": -10, "PBEsol": -5}}}, "classical_rates_with_an_assumed_prefactor_of_1e13_per_s": {"at_400_°C": {"log10_of_hops_per_s": {"r²SCAN": 6.2, "HSE06": 5.6, "PBEsol": 7.1}, "factor_at_1_GPa_of_pressure": {"r²SCAN": 2.0, "HSE06": 1.5, "PBEsol": 2.1}, "range_of_the_methods_in_decades": 1.5}}}, "agreement_of_the_methods": "Each of the defect's volumes and slopes has 3 methods. Of the 9 that aren't close to zero, they differ on the sign of 1 (the volume of the saddle), and their range is a median 51% of the largest size.", "series_in_r²SCAN": {"hydrostatic_pressure": {"volume_change_%": [-1.5, 0.0, 1.5], "pressure_GPa": [0.62, 0.0, -0.58], "lowest_form": {"mean_distance_from_As_to_its_2_nearest_O_Å": [1.749, 1.748, 1.747]}, "saddle": {"mean_distance_from_As_to_its_2_nearest_O_Å": [1.796, 1.794, 1.792]}, "barrier_eV": [0.886, 0.911, 0.935]}, "biaxial_strain_on_(0 0 1)": {"strain_%": [-2.0, -1.0, 0.0, 1.0, 2.0], "stress_GPa": [-1.6, -0.77, 0.0, 0.72, 1.4], "volume_change_per_unit_strain": 1.54, "lowest_form": {"mean_distance_from_As_to_its_2_nearest_O_Å": [1.749, 1.748, 1.748, 1.747, 1.747]}, "saddle": {"mean_distance_from_As_to_its_2_nearest_O_Å": [1.797, 1.795, 1.794, 1.794, 1.796]}, "barrier_eV": [0.84, 0.876, 0.911, 0.941, 0.953]}, "uniaxial_stress_along_[1 0 0]_unless_another_is_named": {"strain_%": [-1.0, 0.0, 1.0], "stress_GPa": [-0.51, 0.0, 0.51], "volume_change_per_unit_strain": 0.52, "lowest_form": {"direction": ["[1 1 0]", null, "[0 1 0]"], "mean_distance_from_As_to_its_2_nearest_O_Å": [1.748, 1.748, 1.747]}, "saddle": {"direction": ["[1 1 0]", null, "[1 0 0]"], "mean_distance_from_As_to_its_2_nearest_O_Å": [1.795, 1.794, 1.795]}, "barrier_eV": [0.875, 0.911, 0.912]}}, "run_times": ["r²SCAN relaxation and search for lower states of the perfect supercell, in the DFT code (126 atoms): 163 s on 8 vCPUs (AMD EPYC).", "r²SCAN relaxation and search for lower states, in the DFT code (127 atoms): 305 s on 8 vCPUs (Intel Xeon).", "r²SCAN relaxations and searches for lower states under strain of the perfect supercell, in the DFT code, 5 runs (126 atoms): 282 to 510 s each on 8 vCPUs (AMD EPYC).", "r²SCAN relaxations and searches for lower states under strain, in the DFT code (127 atoms): 709 s on 8 vCPUs (AMD EPYC).", "r²SCAN saddle search and search for lower states, in the DFT code (127 atoms): 2,000 s on 8 vCPUs (Intel Xeon).", "r²SCAN saddle searches and searches for lower states under strain, in the DFT code (127 atoms): 1,216 s on 8 vCPUs (AMD EPYC).", "HSE06 relaxation and search for lower states of the perfect supercell, in the DFT code (126 atoms): 28 s on one H200.", "HSE06 relaxation and search for lower states, in the DFT code (127 atoms): 1,330 s on 16 vCPUs (Intel Xeon).", "HSE06 saddle search and search for lower states, in the DFT code (127 atoms): 1,228 s on 16 vCPUs (Intel Xeon).", "PBEsol relaxation and search for lower states of the perfect supercell, in the DFT code (126 atoms): 83 s on 8 vCPUs (AMD EPYC).", "PBEsol relaxation and search for lower states, in the DFT code (127 atoms): 336 s on 8 vCPUs (Intel Xeon).", "PBEsol saddle search and search for lower states, in the DFT code (127 atoms): 333 s on 8 vCPUs (Intel Xeon)."]}